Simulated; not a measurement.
{"formula": "Cs2NpI5Br", "space_group": "I4mm", "property": "Bader charges", "method": {"name": "r²SCAN+U (U = 1 eV on Np), with Bader's analysis of the density", "program": "our DFT code", "known_error": "In our tests on over 100 crystals, our DFT code's and VASP's mean charges of an element differed by 0.01 e in the median, and by about 0.3 e at most, in perchlorates, where our DFT code's match a calculation with all the electrons."}, "notes": ["A Bader charge is not an oxidation state: in a salt it's usually smaller, and in an alloy it also counts how the atoms share the space.", "Our own script averages the atoms' charges, and gives any maximum of the density on a bond between two like atoms of a non-metal or metalloid to those atoms.", "The values leave out spin–orbit coupling.", "The remaining notes are on the crystal's structure and ground state.", "The ground state's moments on neptunium are the spins alone, without the orbital moments that spin–orbit coupling brings. The real moments on neptunium, and their order, may be quite different, or they may vanish.", "With spin–orbit coupling a gap in r²SCAN+U is usually too narrow, so it needn't be nearer the real one than the gap without.", "r²SCAN+U can choose the wrong magnetic order, or give one to a crystal that really has none."], "values": {"mean_charges_e": {"Cs": 0.87, "Np": 1.97, "I": -0.61, "Br": -0.65}, "mean_basin_volumes_Å3": {"Cs": 43.6, "Np": 20.8, "I": 53.5, "Br": 45.0}}, "structure": {"cell": {"a": 8.498, "c": 11.74}, "sites": [["Cs", "4b", 0, 0.5, 0], ["Np", "2a", 0, 0, 0.2466], ["I", "2a", 0, 0, 0.5019], ["I", "8c", 0.2503, 0.2503, 0.2507], ["Br", "2a", 0, 0, 0.0124]], "relaxed_in": "r²SCAN+U (U = 1 eV on Np)", "starting_structure": "a calculated one from the Alexandria database"}, "ground_state": {"method": "r²SCAN+U", "program": "our DFT code", "energy_above_hull_meV_per_atom": 3, "magnetic_order": "antiferromagnetic"}, "notes_on_the_results": {"notes": ["The remaining notes are on the crystal's structure and ground state.", "The spins lie 8.4 Å or more apart and hardly couple, so they would be paramagnetic at all but the lowest temperatures."]}, "run_times": {"this_property": ["Our DFT code, r²SCAN+U single point with Bader charges (18 atoms, 64 k-points, spin-polarised): 67 s on 16 vCPUs (AMD EPYC)."]}}